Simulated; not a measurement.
{"material": "A free film of tetragonal (P4₂/nmc) HfO2 with (001) faces, 6 layers of cations thick, at its crystal's own lattice, with 1 × (H2O taken up) on each face of the cell", "series": ["A free film of tetragonal (P4₂/nmc) HfO2 with (001) faces, 6 layers of cations thick, at its crystal's own lattice, with both faces ended alike. What changes is the ending.", "A free film of HfO2 with faces that come from the fluorite cube's {100}, 6 layers of cations thick, at its crystal's own lattice, with 1 × (H2O taken up) on each face of the cell. What changes is the phase and its face.", "A free film of a compound in the phase tetragonal (P4₂/nmc) with (001) faces, 6 layers of cations thick, at its crystal's own lattice, with 1 × (H2O taken up) on each face of the cell. What changes is the compound.", "A free film of tetragonal (P4₂/nmc) HfO2 with (001) faces, 6 layers of cations thick, at its crystal's own lattice, with n × (H2O taken up) on each face of the cell. What changes is the number n."], "method": "Plane-wave PAW DFT in VASP 6.6.1, with static nuclei and a 600 eV cutoff, on a neutral periodic film of Hf12O26H4 with 14 Å of vacuum and a dipole correction. It was cut from the crystal's r²SCAN+rVV10 structure (indexed on a cell of 3.565, 3.565 and 5.157 Å at 90.0°, 90.0° and 90.0°), with a face of 5.042 × 5.042 Å at 90.0°. Energies are on a 2×2 k-mesh that is shifted off Γ. Levels are on a 2×2 one with Γ, which can miss a band's edge, and so are HSE06's energies, as differences from r²SCAN+rVV10's. One-shot HSE06 is HSE06's energy and levels on r²SCAN+rVV10's orbitals, without self-consistency. There is no vibrational energy, substrate or electrode. The learned potential PET-MAD, with an electrostatic term of ours, relaxed 453 arrangements of a face on 1 cut of the crystal, with the inside held, and then 82 whole films. With its steps, r²SCAN+rVV10 relaxed 3 structures, and this is the lowest. The others ended +0.07 and +0.34 eV from it. One that only DFT keeps may have little or no barrier against leaving its phase. No larger cell was searched, and no other phase unless the film fell into it. Every atom was free, with no symmetry. The other functionals' values are single points on that structure and on its crystal's. By our own marks, a film keeps its phase if at most a twentieth of its middle layers' bonds break, as few are new, and as vectors they lie within 0.3 Å of the crystal's on average, and keep 40% of the differences between their lengths. A bond that moves by over 1.2 Å counts as broken.", "known_errors": ["r²SCAN+rVV10's adsorption energies of water, with no vibrations, against 10 heats measured on oxides' powders: 39% off on average (our mark is 25%), and 10 are too large in size; the changes between them are 59% off (mark 50%), and 26 of 33 go the right way. This missed our marks.", "r²SCAN+rVV10's adsorption energies of water and ammonia, with no vibrations, against 6 from thermal desorption off single faces of TiO2 and MgO: 24% off on average (our mark is 25%), and 5 are too large in size; the changes between them are 40% off (mark 50%), and 6 of 6 go the right way. This met our marks.", "r²SCAN+rVV10's surface energies with water, against 7 measured on powders: 62% off on average (our mark is 25%), and 0 are too large in size; the changes between them are 92% off (mark 50%), and 13 of 17 go the right way. This missed our marks.", "The crystals' ionisation energies in HSE06, one-shot or self-consistent, against 9 from photoemission on oxides and GaN: 7% off on average (our mark is 10%), and 3 are too large in size; the changes between them are 71% off (mark 50%), and 24 of 27 go the right way. This missed our marks.", "A search with twice the effort, from another seed, found a lower form, by over 0.02 J/m², in 3 of 34 films with an ending or moved ions that keep their phase. The largest gain was 0.09 J/m², or 8% of their mean surface energy.", "The records give the forms so found, but a film with no such start may have missed as much.", "With hydrogen on the faces, the levels depend on which of several nearly tied arrangements is lowest. In 33 of our first 94 watered films with several forms, those within 0.1 eV of each other differed by over 0.5 eV in the vacuum's step, and by up to 1.9 eV, or 30% of an ionisation energy.", "In PBEsol, Quantum ESPRESSO's energies for each area differ from VASP's by 1.1% on average, in 82 of our bare films.", "On average over the 348 of our bare HfO2 films that had both, one-shot HSE06 differs from self-consistent HSE06 by 0.3% in the energy for each area, +0.05 eV (+0.6%) in the ionisation energy and +0.13 eV (+2.5%) in the gap.", "Another code, our DFT code, with its own PAW files, puts the polar, antipolar and tetragonal crystals' r²SCAN+rVV10 energies over the monoclinic's within 2.1 meV per cation of VASP's, and within 3.5%."], "doubts": ["Some of these results are doubtful; see the notes after them."], "thickness_at_the_crystal's_density_nm": 1.55, "r²SCAN+rVV10_phase": "Of the 48 bonds that its middle has as cut, it has broken 6, and it has made 0 new. As vectors they lie 0.52 Å from the crystal's, and have 127% of the differences between their lengths. The coordination there is 6.8. So it has left its phase, as it was cut. Of the compound's crystals that we calculated, each turned and strained to fit, the nearest to its middle is polar orthorhombic (Pca2₁), with the atoms a root-mean-square 0.03 Å off, and the next is rhombohedral (R3), at 0.29 Å.", "energies": {"about": "The film's energy over that of its crystal and the gases, for the area of its two faces, so it's their mean. The cell takes up 2 H2O, as free molecules at 0 K.", "excess_energy_J_per_m2": {"r²SCAN+rVV10": 0.28, "r²SCAN": 0.108, "PBEsol": 0.091, "LDA": 0.078, "one-shot HSE06": 0.104, "HSE06": 0.103, "spread_as_percent_of_the_main_value": 72}, "the_compound's_usual_phase": "monoclinic (P2₁/c)", "the_film's_energy_over_that_phase's_crystal_and_the_gases_meV_per_cation": {"r²SCAN+rVV10": 201.8, "r²SCAN": 175.9, "PBEsol": 158.9, "LDA": 135.2, "one-shot HSE06": 182.9, "HSE06": 182.1}, "its_own_crystal's_part_of_that_meV_per_cation": {"r²SCAN+rVV10": 127.8, "r²SCAN": 147.5, "PBEsol": 134.8, "LDA": 114.6, "one-shot HSE06": 155.5, "HSE06": 154.7}, "coverage": "3.93 × (H2O taken up) per nm²", "energy_of_the_change_from_the_bare_film_eV": {"for": "each (H2O taken up)", "r²SCAN+rVV10": -2.372, "r²SCAN": -2.187, "PBEsol": -2.146, "LDA": -2.65, "one-shot HSE06": -1.95, "HSE06": -1.945, "methods_agree_on_the_sign": "yes"}}, "r²SCAN+rVV10_stress": {"about": "The film's stress beyond its crystal's, as the mean of its two faces. It's positive where a face would shrink, and x is along the cell's first axis.", "excess_stress_N_per_m": {"xx": -0.19, "yy": 0.89, "xy": -1.93}}, "levels_eV": {"the_top's_vacuum_over_the_bottom's": {"r²SCAN+rVV10": 0.0, "r²SCAN": 0.0, "PBEsol": 0.0, "LDA": 0.0, "HSE06": 0.0}, "about_the_edges": "Against the vacuum beside each face. The film's own edges are its last filled and first empty levels, wherever in the film they lie.", "the_film's_own_edges": {"r²SCAN+rVV10": {"top": {"ionisation_energy": 7.09, "electron_affinity": 2.21}, "bottom": {"ionisation_energy": 7.09, "electron_affinity": 2.21}, "gap": 4.88}, "one-shot HSE06": {"top": {"ionisation_energy": 7.86, "electron_affinity": 1.71}, "bottom": {"ionisation_energy": 7.87, "electron_affinity": 1.71}, "gap": 6.15}, "HSE06": {"top": {"ionisation_energy": 7.83, "electron_affinity": 1.8}, "bottom": {"ionisation_energy": 7.84, "electron_affinity": 1.8}, "gap": 6.03}}, "a_triplet's_energy_over_this_state_in_r²SCAN+rVV10": "about 5.2. "}, "r²SCAN+rVV10_structure": {"about": "Coordinations are Hoppe's effective ones, with their weighted bond lengths. An anion's charge is Bader's, with its hydrogens'. A face's anions are those down to 1.2 Å under its outer layer of cations.", "space_group_within_0.05_A": "Pc", "its_cut_leaves_two_like_faces": true, "the_crystal": {"coordination": 6.8, "bond_A": 2.143, "bader_charge_e": 2.67, "anions": ["8 O on 4 cations at 2.21 Å, -1.33 e"]}, "layers_of_cations_from_the_top": {"coordination": [6.2, 6.6, 6.8, 6.8, 6.6, 6.2], "bond_A": [2.105, 2.127, 2.131, 2.131, 2.127, 2.105], "bader_charge_e": [2.64, 2.66, 2.66, 2.66, 2.66, 2.64]}, "spacings_between_them_A": [2.607, 2.616, 2.613, 2.616, 2.607], "their_changes_from_the_crystal's_percent": [1.1, 1.5, 1.3, 1.5, 1.1], "each_face's_anions_and_any_foreign_ones_inside": {"top": ["1 O on 2 cations at 2.00 Å, -1.24 e", "1 O on 3 cations at 2.13 Å, -1.35 e", "2 OH on 2 cations at 2.15 Å, -0.67 e"], "bottom": ["1 O on 2 cations at 2.00 Å, -1.24 e", "1 O on 3 cations at 2.13 Å, -1.35 e", "2 OH on 2 cations at 2.15 Å, -0.67 e"]}, "cell_A": [[5.042, 0.0, 0.0], [0.0, 5.042, 0.0], [0.0, 0.0, 30.6]], "fractional_positions": {"H": "0.4038 0.0855 0.7717; 0.0454 0.5749 0.7518; 0.5460 0.5746 0.2482; 0.9044 0.0851 0.2283", "O": "0.3006 0.2032 0.7540; 0.8041 0.3266 0.7475; 0.1723 0.7115 0.7417; 0.6546 0.8441 0.6969; 0.2499 0.3101 0.6725; 0.7512 0.2975 0.6647; 0.1527 0.8321 0.6530; 0.6508 0.6963 0.6064; 0.2632 0.2244 0.5885; 0.7625 0.2290 0.5813; 0.1534 0.6963 0.5659; 0.6534 0.8340 0.5201; 0.2625 0.3039 0.5034; 0.7625 0.3039 0.4965; 0.1535 0.8340 0.4799; 0.6537 0.6963 0.4341; 0.2628 0.2288 0.4187; 0.7635 0.2243 0.4115; 0.1512 0.6961 0.3936; 0.6533 0.8318 0.3470; 0.2517 0.2972 0.3353; 0.7504 0.3098 0.3275; 0.1552 0.8437 0.3030; 0.6729 0.7111 0.2583; 0.3046 0.3261 0.2525; 0.8012 0.2028 0.2460", "Hf": "0.5082 0.4886 0.7158; 0.0048 0.0560 0.7110; 0.5027 0.0264 0.6340; 0.0113 0.4996 0.6224; 0.5129 0.4971 0.5482; 0.0123 0.0325 0.5372; 0.5124 0.0324 0.4628; 0.0131 0.4970 0.4518; 0.5117 0.4994 0.3776; 0.0031 0.0262 0.3660; 0.5054 0.0556 0.2890; 0.0088 0.4882 0.2842"}}, "notes_on_the_results": {"doubts": ["This film has left the phase that it was cut from, so its values are those of what it became, and its energy for each area isn't that phase's surface energy. ", "The bare film that its change counts from is only metastable, 0.19 J/m² over one that has left the phase, in r²SCAN+rVV10."]}, "run_times": ["a crystal's r²SCAN+rVV10 relaxation in VASP, with steps from PET-MAD, 6 runs (12 atoms): 264 to 519 s each on 8 vCPUs (AMD EPYC).", "a search of the faces with the learned potential PET-MAD, 5 runs (36 to 42 atoms): 180 to 396 s each on 16 vCPUs (AMD EPYC, Intel Xeon).", "a film's r²SCAN+rVV10 relaxation in VASP, with steps from PET-MAD, 5 runs (36 to 42 atoms): 485 to 1,642 s each on 16 vCPUs (AMD EPYC, Intel Xeon).", "relaxations with the learned potential PET-MAD, 3 runs (36 to 42 atoms): 40 to 46 s each on 8 vCPUs (AMD EPYC, Intel Xeon).", "a film's single points in VASP, in r²SCAN+rVV10, r²SCAN, PBEsol and the LDA, with Bader's charges by critic2, 2 runs (36 to 42 atoms): 533 to 536 s each on 16 vCPUs (AMD EPYC).", "a film's r²SCAN+rVV10 single point in VASP, as a triplet (42 atoms): 870 s on 16 vCPUs (AMD EPYC).", "a film's one-shot HSE06 single point in VASP, after one in r²SCAN+rVV10, 2 runs (36 to 42 atoms): 317 to 337 s each on 16 vCPUs (AMD EPYC).", "a film's HSE06 single point in VASP, after one in r²SCAN+rVV10, 2 runs (36 to 42 atoms): 1,336 to 1,927 s each on 32 vCPUs (Intel Xeon).", "a crystal's single points in VASP, in r²SCAN+rVV10, r²SCAN, PBEsol and the LDA, with Bader's charges by critic2, 2 runs (12 atoms): 239 to 288 s each on 8 vCPUs (AMD EPYC).", "a crystal's one-shot HSE06 single point in VASP, after one in r²SCAN+rVV10, 3 runs (12 atoms): 135 to 173 s each on 8 vCPUs (AMD EPYC).", "a crystal's HSE06 single point in VASP, after one in r²SCAN+rVV10 (12 atoms): 555 s on 16 vCPUs (AMD EPYC).", "a crystal's HSE06 single point in VASP, after one in r²SCAN+rVV10, 2 runs (12 atoms): 583 to 947 s each on 32 vCPUs (AMD EPYC).", "a crystal's r²SCAN+rVV10 relaxation in VASP, with steps from PET-MAD, 3 runs (12 to 24 atoms): 415 to 482 s each on 16 vCPUs (AMD EPYC).", "a crystal's single points in VASP, in r²SCAN+rVV10, r²SCAN, PBEsol and the LDA, with Bader's charges by critic2 (12 atoms): 176 s on 16 vCPUs (AMD EPYC).", "a molecule's r²SCAN+rVV10 relaxation in VASP, and its single points in the other functionals (3 atoms): 457 s on 16 vCPUs (AMD EPYC)."]}